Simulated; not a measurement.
{"formula": "C26H34N2O4S4", "space_group": "P-1", "property": "refractive index and optical absorption", "method": {"name": "r²SCAN+rVV10 by independent particles, moved to HSE06's gap, without excitons, local fields, phonons or spin–orbit coupling", "program": "dft", "known_error": "In our tests on three crystals of molecules or rare-gas atoms the refractive index was 6 to 9% too high, partly because their relaxed cells are denser than the measured ones."}, "notes": ["Local fields, which are strong in a molecule or a molecular ion, would lower the index most along its bonds, and can halve the birefringence, though they hardly changed a carbonate's.", "The onsets rest on HSE06's gap, which is too narrow in such crystals, and leave out excitons, which lower a real edge and so take back much of that error, or reverse it. In our two tests, that gap lay 0.3 and 0.4 eV above the measured edge of absorption.", "Coordinates of k are in the reciprocal axes of the conventional cell."], "caution": "The crystal's structure or ground state is in some doubt; see the notes after the results.", "values": {"refractive_index_at_long_wavelengths": 1.99, "electronic_permittivity": 3.95, "refractive_index_at_589_nm": 2.3, "refractive_index_at_589_nm_by_polarisation": {"at 5° from a": 1.36, "at 46° from c": 1.75, "at 44° from c": 3.35}, "birefringence_at_long_wavelengths": 0.613, "birefringence_at_589_nm": 1.988, "abbe_number": null, "onset_of_direct_absorption_at_1_per_μm_eV": 1.86, "onset_above_band_gap_eV": 0.23, "onset_of_direct_absorption_at_10_per_μm_eV": 1.87, "direct_absorption_at_589_nm_per_μm": 12, "efficiency_of_an_ideal_solar_cell_0.5_μm_thick_by_direct_absorption_percent": 21.2}, "structure": {"cell": {"a": 7.046, "b": 8.003, "c": 12.425, "alpha": 87.63, "beta": 83.18, "gamma": 65.81}, "sites": [["C", "2i", 0.032, 0.2897, 0.153], ["C", "2i", 0.0744, 0.7709, 0.3707], ["C", "2i", 0.0922, 0.1694, 0.5321], ["C", "2i", 0.1641, 0.3974, 0.1199], ["C", "2i", 0.2852, 0.8585, 0.7635], ["C", "2i", 0.2936, 0.7204, 0.6969], ["C", "2i", 0.3201, 0.7731, 0.0564], ["C", "2i", 0.404, 0.0922, 0.8118], ["C", "2i", 0.4167, 0.2473, 0.4221], ["C", "2i", 0.4239, 0.9424, 0.7387], ["C", "2i", 0.4288, 0.1102, 0.3519], ["C", "2i", 0.4428, 0.6645, 0.6024], ["C", "2i", 0.4532, 0.6983, 0.1484], ["H", "2i", 0.0044, 0.7962, 0.2945], ["H", "2i", 0.0207, 0.1946, 0.4563], ["H", "2i", 0.0684, 0.701, 0.9096], ["H", "2i", 0.0645, 0.5414, 0.1072], ["H", "2i", 0.1299, 0.1454, 0.1658], ["H", "2i", 0.174, 0.8456, 0.369], ["H", "2i", 0.1738, 0.6249, 0.375], ["H", "2i", 0.1539, 0.8405, 0.0859], ["H", "2i", 0.1971, 0.0246, 0.5369], ["H", "2i", 0.1723, 0.9051, 0.8344], ["H", "2i", 0.2653, 0.3892, 0.1819], ["H", "2i", 0.2619, 0.3395, 0.0445], ["H", "2i", 0.3412, 0.6599, 0.0033], ["H", "2i", 0.3259, 0.0409, 0.3686], ["H", "2i", 0.366, 0.8704, 0.0082], ["H", "2i", 0.3947, 0.6174, 0.2043], ["H", "2i", 0.3838, 0.3844, 0.8807], ["O", "2i", 0.2672, 0.1515, 0.8873], ["O", "2i", 0.4465, 0.8459, 0.2144], ["N", "2i", 0.4355, 0.5262, 0.5431], ["S", "2i", 0.1263, 0.6079, 0.7218], ["S", "2i", 0.2368, 0.3111, 0.5371]], "relaxed_in": "r²SCAN+rVV10", "starting_structure": "a measured one from the Crystallography Open Database"}, "ground_state": {"method": "r²SCAN+rVV10", "program": "dft", "energy_above_hull_meV_per_atom": 168, "magnetic_order": "none"}, "notes_on_the_results": {"notes": ["Every transition is moved up by 0.55 eV, which makes the least direct gap 1.86 eV, as in HSE06. The band gap in HSE06 is 1.63 eV, and without phonons nothing is absorbed between the two.", "The transition across r²SCAN+rVV10's least direct gap, at a point near k = (0.04, −0.24, 0.11), is weak: its Kane energy 2|p|²/m is 0.43 eV, as a mean over polarisations. The first transition at that point whose mean Kane energy is 1 eV or more lies 2.09 eV higher. But absorption is strong just above that gap, so the transition across the least direct gap doesn't describe the edge.", "Some polarisation reaches 1 per μm at 1.86 eV, and each has done so by 2.89 eV. But they don't all reach it at once until 4.33 eV.", "Up to 9 eV, the mean ε₂, smoothed by 0.1 eV, has 6 peaks, of which the lowest in energy and the most prominent are 3.0 at 2.4 eV, 3.0 at 4.0 eV, 2.5 at 4.6 eV and 1.6 at 6.2 eV.", "Light of 589 nm lies above the direct gap, so the index there is the real part of a complex one, which we haven't tested and which can change fast with the wavelength. The mean index doesn't rise from 656 nm to 486, where it is 2.74 and 1.53, so it has no Abbe number.", "Sunlight (AM1.5G) offers 24.7 mA/cm² above the band gap of 1.63 eV, of which a film 500 nm thick on a mirror, with no reflection at its front, absorbs 17.5 by direct transitions. With only the radiative loss of a perfect absorber with that gap, a film's efficiency would be 21.2%.", "The remaining notes are on the crystal's structure and ground state.", "Its volume ends 5% smaller than in the measured structure from which it began. The calculation leaves out thermal and zero-point expansion.", "In our tests on crystals of molecules, so narrow a gap in r²SCAN+rVV10 was typically 25 to 40% narrower than HSE06's, which may itself be too narrow."]}, "run_times": {"this_property": ["HSE06 single point with band energies (70 atoms, 18 k-points, bands at 7 k-points): 65 s on 32 vCPUs (Intel Xeon).", "r²SCAN+rVV10 single point with independent-particle optics (70 atoms, 32 k-points, 8-point k-mesh for the optics, 258 bands, k·p interpolation between the k-points): 40 s on 16 vCPUs (AMD EPYC).", "r²SCAN+rVV10 single point with independent-particle optics (70 atoms, 32 k-points, 1 k-point for the optics, 83 empty bands): 36 s on 16 vCPUs (AMD EPYC).", "Together these used 55 vCPU-minutes."]}}